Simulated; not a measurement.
{"formula": "V4Ni5Rh4", "space_group": "I4/m", "property": "relaxed structure and formation energy", "method": {"name": "r²SCAN", "program": "dft", "known_error": "On alloys and other crystals with few anions or none in our tests, it missed measured formation enthalpies by 0.05 eV per atom and volumes by 1.5% on average. Its competing phases and elements may have used any of our builds. Put on one zero, their energies agreed within 0.13 meV per atom in nine of ten, but about one magnetic run in fifty ended in another state."}, "notes": ["A learned potential took the relaxation's first steps, and DFT finished it. No distortion of lower symmetry was looked for, except any that an order of spins or orbitals brings, so the crystal may be unstable against one.", "The hull is built from a list of measured and predicted phases of these elements, in the same method. Most of those were relaxed by a learned potential and then loosely by DFT, which in a few left the potential's cell as it was.", "In our tests the cohesive energies of 22 transition metals missed by 0.4 eV per atom on average, and a compound carries its elements' errors in proportion.", "The states at the Fermi level are averaged over about 0.1 eV.", "A label such as Ni1 counts that element's sites, in the structure's order.", "The formation energy is relative to bcc V, ferromagnetic fcc Ni and fcc Rh.", "Our list of phases has no other structure of this formula, so none was compared."], "structure": {"cell": {"a": 9.293, "c": 3.718}, "sites": [["V", "8h", 0.1343, 0.2293, 0], ["Ni", "2a", 0, 0, 0], ["Ni", "8h", 0.3197, 0.4533, 0], ["Rh", "8h", 0.0978, 0.6291, 0]], "relaxed_in": "r²SCAN", "before_relaxation": {"source": "a calculated one from the Alexandria database", "space_group": "I4/m", "cell": {"a": 9.407, "c": 3.742}, "sites": [["V", "8h", 0.1362, 0.2288, 0], ["Ni", "2a", 0, 0, 0], ["Ni", "8h", 0.319, 0.4551, 0], ["Rh", "8h", 0.0959, 0.629, 0]]}}, "values": {"formation_energy_eV_per_atom": -0.254, "energy_above_hull_meV_per_atom": 72, "cohesive_energy_eV_per_atom": 5.15, "band_gap_eV": 0.0, "states_at_fermi_level_per_eV_per_atom": 0.99, "unenhanced_sommerfeld_coefficient_mJ_per_K2_per_mol_of_atoms": 2.33, "density_g_per_cm3": 9.4, "volume_Å3_per_atom": 12.35, "magnetic_order": "none", "dimensions_of_bonding": 3, "is_polar": false, "nearest_neighbours_Å": {"Ni–Ni": 2.45, "V–Rh": 2.46, "V–Ni": 2.47}, "neighbours": {"V": "4 Rh (2 at 2.46, 1 at 2.52 and 1 at 2.53 Å), 6 Ni (1 at 2.47, 4 at 2.55 and 1 at 2.70 Å) and 2 V at 2.87 Å [cuboctahedron]", "Ni1": "4 V at 2.47 Å and 8 Ni at 2.54 Å [cuboctahedron]", "Ni2": "4 Ni (2 at 2.45 and 2 at 2.54 Å), 5 V (4 at 2.55 and 1 at 2.70 Å) and 3 Rh (2 at 2.61 and 1 at 2.63 Å) [cuboctahedron]", "Rh": "4 V (2 at 2.46, 1 at 2.52 and 1 at 2.53 Å), 3 Ni (2 at 2.61 and 1 at 2.63 Å) and 5 Rh (4 at 2.83 and 1 at 3.01 Å)"}, "lowest_mixture_of_other_formulas": [{"formula": "VNi3", "space_group": "I4/mmm", "share_of_atoms": 0.513, "formation_energy_eV_per_atom": -0.223, "structure_is_from": "the Materials Project"}, {"formula": "VRh3", "space_group": "P6_3/mmc", "share_of_atoms": 0.256, "formation_energy_eV_per_atom": -0.424, "structure_is_from": "the Materials Project"}, {"formula": "VRh", "space_group": "Cmmm", "share_of_atoms": 0.231, "formation_energy_eV_per_atom": -0.442, "structure_is_from": "the Materials Project"}], "energy_above_that_mixture_meV_per_atom": 72}, "notes_on_the_results": {"notes": ["The VRh₃ in the mixture lies 9 meV per atom below a measured form, which is in space group Pm-3m (COD 1523066).", "No lower state came from starting with parallel or opposed spins. The relaxation ended with a net 0.22 μB in its cell of 13 atoms, which counts as only a trace, so the final run had no spin."]}, "run_times": {"relaxation_and_ground_state": ["The learned potential PET-OMat, first guess at the structure, which DFT may not use (13 atoms): 7 s on 4 vCPUs (Intel Xeon).", "r²SCAN single point, 12 runs (13 atoms): from 14 s (192 k-points, light settings) to 46 s (192 k-points, spin-polarised, light settings) on 4 vCPUs (Intel Xeon), summing to 6.6 min.", "r²SCAN single point, 8 runs: from 9 s (13 atoms, 192 k-points, spin-polarised, light settings) to 59 s (26 atoms, 96 k-points, spin-polarised, light settings) on 16 vCPUs (Intel Xeon), summing to 3.5 min.", "r²SCAN relaxation, 2 runs (13 atoms, 320 k-points, spin-polarised, 6 steps): 34 to 61 s each on 16 vCPUs (Intel Xeon).", "r²SCAN single point with band energies (13 atoms, 324 k-points, bands at 195 k-points): 20 s on 16 vCPUs (Intel Xeon).", "Together these used 1.9 vCPU-hours."]}}